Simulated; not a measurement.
{"formula": "ScCrTeO6", "space_group": "P-31c", "property": "magnetic ordering temperature, exchange couplings and magnons", "method": {"name": "r²SCAN+U (U = 1 eV on Cr) fit to collinear orders' energies, with a classical Monte Carlo", "program": "The DFT code and UppASD 6.0.2", "known_error": "On oxides and fluorides with a U it was mostly too low, and came within a quarter of the measured ordering temperature for 7 of 9 in our first test but only 1 of 11 in a second, where it gave 0.1 to 2 times the measured one, and it was far too high for a ferromagnetic iodide."}, "notes": ["These values belong to the calculated collinear order, which may well not be the real one, and another order would have others.", "The couplings are from the energies of collinear orders, with the relaxed crystal held. 11 runs were made, in cells of up to 36 atoms. The k-meshes have 24 to 48 points.", "The model leaves out anisotropy, which can hold a collinear order against a small gain.", "The Curie–Weiss temperature is much rougher than an ordering temperature, and can have the wrong sign where couplings compete.", "A coupling's neighbours are the number of such pairs that an atom of its first site has, on average.", "With the same couplings, quantum spins S would have mean-field and Curie–Weiss temperatures (S + 1)/S times as large as these classical ones.", "With a U the couplings and magnons may still be too strong. Classical spins order too low, which can hide that in the temperature.", "The values leave out spin–orbit coupling.", "The remaining notes are on the crystal's structure and ground state.", "In our tests on oxides, the gap in r²SCAN with a U missed measured ones by 0.5 eV on average, and was about as often too wide as too narrow.", "r²SCAN+U can choose the wrong magnetic order, or give one to a crystal that really has none."], "caution": "Some of these results are doubtful; see the notes after them.", "values": {"neel_temperature_K": null, "mean_field_temperature_K": null, "curie_weiss_temperature_K": -37, "model_keeps_the_order": false, "magnon_bandwidth_meV": null, "mean_spins_with_what_they_induce_μB": {"Cr": 3.0}, "chief_couplings": [{"pair": "Cr–Cr", "distance_Å": 5.06, "neighbours": 6, "spins": "67% opposed", "J_meV": -1.69}, {"pair": "Cr–Cr", "distance_Å": 5.41, "neighbours": 6, "spins": "33% opposed", "J_meV": 0.09}, {"pair": "Cr–Cr", "distance_Å": 7.4, "neighbours": 6, "spins": "opposed", "J_meV": -0.01}]}, "structure": {"cell": {"a": 5.056, "c": 9.101}, "sites": [["Sc", "2b", 0, 0, 0], ["Cr", "2c", "1/3", "2/3", 0.25], ["Te", "2d", "2/3", "1/3", 0.25], ["O", "12i", 0.0085, 0.3537, 0.6341]], "relaxed_in": "r²SCAN+U (U = 1 eV on Cr)", "starting_structure": "a calculated one from the Open Quantum Materials Database"}, "ground_state": {"method": "r²SCAN+U", "program": "dft", "energy_above_hull_meV_per_atom": 21, "magnetic_order": "antiferromagnetic"}, "notes_on_the_results": {"notes": ["They are fitted to E = −Σ J e·e over pairs of unit vectors, so a positive J favours parallel spins. There are 4 couplings, out to 9.1 Å, which take in those of longer bonds. Of the couplings, 1 is too small to tell from none, and taken as none. The fit has no separate term for 3 bonds within that reach. The fit misses the energies by 0.00 meV per spin, where those energies span 7.1 meV per spin.", "All of one atom's couplings add up to: Cr +3.64 meV. In such a sum each counts as positive where it favours this order. In the model, parallel spins lie 6.7 meV per spin above this order, with the structure held.", "Cooled in UppASD, the model ends in a spiral or canted state, 0.71 meV per spin below this order. That gain is 28.1% of the cooled state's energy. In that state the Cr–Cr pairs at 5.06 Å that are parallel in this order have a mean cosine of −0.50, and the Cr–Cr pairs at 5.06 Å that are opposed in this order have a mean cosine of −0.50.", "In a classical Monte Carlo (UppASD) the cooled state orders at 4.3 K, against 20 K in mean field. Since that state isn't the collinear order that was calculated, neither of its temperatures is given as a value. In two directions or three the order has next to no stiffness against a slow twist, since its couplings are weak there, or cancel. The Monte Carlo's figure then rests on what little holds the order together, and on the shape of the sample that was simulated, so it isn't given as a value. Whether and where the real crystal orders would also depend on quantum fluctuations and on the anisotropy, which is left out."]}, "run_times": {"this_property": ["r²SCAN+U single point, 9 runs (36 atoms, spin-polarised): from 11 s (48 k-points) to 22 s (24 k-points) on 16 vCPUs (AMD EPYC), summing to 2.4 min.", "r²SCAN+U single point, 2 runs (18 atoms, 48 k-points, spin-polarised): 15 to 21 s each on 4 vCPUs (AMD EPYC).", "UppASD, classical Heisenberg Monte Carlo temperature scan with the model's ground state (4 spins and 36 couplings per cell, supercells of some thousands of spins): 46 s on 16 vCPUs (Intel Xeon).", "Together these used 53 vCPU-minutes."]}}